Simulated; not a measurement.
{"formula": "HfCr2Al5", "space_group": "I4/mmm", "property": "plasma frequency and Fermi velocity", "method": {"name": "r²SCAN", "program": "The DFT code and BoltzTraP2 26.3.1", "known_error": "In our tests on 28 metals, its plasma frequencies missed the measured ones by 13% in the median and were mostly too high, most of all in the magnets Fe and FeSn, at 1.7 and 2.6 times the measured."}, "notes": ["BoltzTraP2 interpolated the bands from 711 irreducible k-points. The sums over the Fermi surface are at 300 K, without spin–orbit coupling. The plasma frequency is Drude's, unscreened. All electrons are taken to have one mean free path λ, which isn't calculated. Correlations that make electrons heavier are left out.", "These are the figures of the magnetic order that is given, and can change much with that order.", "The remaining notes are on the crystal's structure and ground state.", "r²SCAN puts the magnetic metals Cr, Fe and Co too low in energy beside many of their compounds, so one that has been made can seem unstable, most of all where that element is among its competing phases.", "r²SCAN can give a metal moments that are too large, or that the real one lacks, and can choose the wrong order."], "values": {"plasma_frequency_eV": 3.07, "rms_fermi_velocity_1e5_m_per_s": 3.64, "resistivity_times_mean_free_path_1e-16_ohm_m2": 21.3, "lowest_plasma_frequency_eV": 2.37, "highest_plasma_frequency_eV": 3.37, "resistivity_times_mean_free_path_along_best_axis_1e-16_ohm_m2": 18.8, "resistivity_times_mean_free_path_along_worst_axis_1e-16_ohm_m2": 28.7}, "structure": {"cell": {"a": 4.03, "c": 15.448}, "sites": [["Hf", "2a", 0, 0, 0], ["Cr", "4e", 0, 0, 0.2447], ["Al", "2b", 0, 0, 0.5], ["Al", "8g", 0, 0.5, 0.1355]], "relaxed_in": "r²SCAN", "starting_structure": "a calculated one from the Alexandria database"}, "ground_state": {"method": "r²SCAN", "program": "dft", "energy_above_hull_meV_per_atom": 55, "magnetic_order": "antiferromagnetic"}, "notes_on_the_results": {"notes": ["The plasma frequency is 3.37 eV in the ab plane and 2.37 along c, with a root mean square of 3.07. On their own k-mesh, these sums have 0.43 states per eV and atom at the Fermi level.", "The resistivity times λ is 18.8 × 10⁻¹⁶ Ω m² in the ab plane and 28.7 along c, with a harmonic mean of 21.3.", "The remaining notes are on the crystal's structure and ground state.", "The crystal's relaxation began in space group C2/m with 8 atoms in the primitive cell, and ended within 0.03 Å of the higher symmetry of space group I4/mmm."]}, "run_times": {"this_property": ["r²SCAN single point with band energies, 5 runs (8 atoms, 845 k-points, spin-polarised): from 24 s (bands at 711 k-points) to 75 s (bands at 320 k-points) on 16 vCPUs, summing to 3.9 min.", "BoltzTraP2, band interpolation and Boltzmann transport, 3 runs (8 atoms, 8 bands): from 5 s (110 irreducible k-points) to 6 s (711 irreducible k-points) on 4 vCPUs (AMD EPYC), summing to 16 s.", "Together these used 64 vCPU-minutes."]}}